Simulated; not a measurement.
{"formula": "Tl2PbMnBr6", "space_group": "R-3", "property": "refractive index and optical absorption", "method": {"name": "r²SCAN+U+rVV10 by independent particles, moved to HSE06's gap, without excitons, local fields, phonons or spin–orbit coupling", "program": "dft", "known_error": "We have no test on magnets, and in our tests on 54 other crystals with direct gaps over 1.2 eV, it missed the refractive index measured below the gap by 3% on average."}, "notes": ["In a magnet one shift for all transitions is crude, and those within an ion's own shell, which colour many such crystals, are missing. If p, d or f levels of Tl and Pb form a band edge, spin–orbit coupling mixes them, which can brighten a weak or forbidden transition, though not one that parity forbids, and can shrink the spread between polarisations.", "Spin–orbit coupling, which is left out, narrows the band gap by an estimated 0.35 eV, and may move the onsets by as much. A solar cell's efficiency could be far from this one.", "The onsets share the error of HSE06's gap. In our tests on 44 magnetic insulators of 3d metals, HSE06 missed the measured gap, mostly an edge of absorption, by 0.7 eV on average, and was usually too wide.", "The remaining notes are on the crystal's structure and ground state.", "In our tests on five chlorides and bromides, the gap in r²SCAN with a U was up to 1.5 eV too narrow.", "With spin–orbit coupling a gap in r²SCAN+U+rVV10 is usually too narrow, so it needn't be nearer the real one than the gap without.", "r²SCAN+U+rVV10 can choose the wrong magnetic order, or give one to a crystal that really has none."], "caution": "Some of these results are doubtful; see the notes after them.", "values": {"refractive_index_at_long_wavelengths": 2.13, "electronic_permittivity": 4.54, "refractive_index_at_589_nm": 2.23, "refractive_index_at_589_nm_by_polarisation": {"across c": 2.26, "along c": 2.17}, "birefringence_at_long_wavelengths": 0.076, "birefringence_at_589_nm": 0.088, "abbe_number": 16, "onset_of_direct_absorption_at_1_per_μm_eV": 3.91, "onset_above_band_gap_eV": 0.37, "onset_of_direct_absorption_at_10_per_μm_eV": 4.16, "direct_absorption_at_589_nm_per_μm": 0, "efficiency_of_an_ideal_solar_cell_0.5_μm_thick_by_direct_absorption_percent": 0.1}, "structure": {"cell": {"a": 7.922, "c": 18.203}, "sites": [["Tl", "6c", 0, 0, 0.2694], ["Pb", "3a", 0, 0, 0], ["Mn", "3b", 0, 0, 0.5], ["Br", "18f", 0.0286, 0.4274, 0.25]], "relaxed_in": "r²SCAN+U+rVV10 (U = 1.7 eV on Mn)", "starting_structure": "a calculated one from the Alexandria database"}, "ground_state": {"method": "r²SCAN+U+rVV10", "program": "dft", "energy_above_hull_meV_per_atom": 54, "magnetic_order": "antiferromagnetic"}, "notes_on_the_results": {"notes": ["Every transition is moved up by 0.49 eV, which makes the least direct gap 3.67 eV, as in HSE06. The band gap in HSE06 is 3.54 eV, and without phonons nothing is absorbed between the two.", "The transition across r²SCAN+U+rVV10's least direct gap is forbidden or nearly so: its Kane energy 2|p|²/m is under 0.01 eV. The first transition at that point whose mean Kane energy is 1 eV or more lies 0.65 eV higher.", "Some polarisation reaches 1 per μm at 3.87 eV, and at 3.96 eV all of them do, a spread of 0.10 eV. By axis, it is first reached at 3.93 eV across c and 3.88 eV along c.", "Up to 11 eV, the mean ε₂, smoothed by 0.1 eV, has peaks of 7.3 at 5.3 eV, 7.8 at 6.3 eV and 4.0 at 10.2 eV.", "The order of its spins splits polarisations that the given structure makes alike, so the spread of the onsets is unsure, and the birefringence may owe something to that order."]}, "run_times": {"this_property": ["HSE06 single point with band energies (20 atoms, 12 k-points, bands at 8 k-points, spin-polarised): 98 s on 32 vCPUs (Intel Xeon).", "PBEsol+U single point (20 atoms, 4 k-points, spin-polarised): 18 s on 4 vCPUs (Intel Xeon).", "HSE06 single point (20 atoms, 12 k-points, spin-polarised): 29 s on 32 vCPUs (Intel Xeon).", "r²SCAN+U+rVV10 single point with independent-particle optics (20 atoms, 64 k-points, 221 bands, k·p interpolation between the k-points, spin-polarised): 3.3 min on 16 vCPUs (Intel Xeon).", "r²SCAN+U+rVV10 single point with independent-particle optics (20 atoms, 64 k-points, 1 k-point for the optics, 57 empty bands, spin-polarised): 88 s on 16 vCPUs (Intel Xeon).", "Together these used 2.4 vCPU-hours."]}}